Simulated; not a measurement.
{"property": "adsorption energy", "adsorbate": "AlMe3", "adsorbate_name": "trimethylaluminium", "adsorbate_formula": "C3H9Al", "surface": "bare monoclinic HfO₂(001)", "series": ["Adsorption of the methylaluminium chlorides on bare monoclinic HfO₂(001), changing the number of Cl", "Adsorption of compounds of Al on bare monoclinic HfO₂(001), changing the ligands", "Adsorption of the compounds MMe3 on bare monoclinic HfO₂(001), changing the central atom M", "Adsorption of AlMe3 on bare HfO₂, changing its form and face", "Adsorption of AlMe3 on monoclinic HfO₂(001), changing how the surface is ended"], "definition": "The energy of the slab with one adsorbate, less those of the relaxed clean slab and the free adsorbate, so that a negative one means binding. It has no zero-point, thermal or spin–orbit term.", "method": "Plane-wave PAW DFT, with a dipole correction and Gaussian smearing of 0.01 eV, extrapolated to none. r²SCAN+rVV10 relaxed the slabs at a cutoff of 570 eV with the Γ point. rev-vdW-DF2, RPBE-D3, HSE06-D3 and ωB97M-V are self-consistent single points on those structures, at 510 eV (570 for ωB97M-V). D3 is the dftd3 library's, with zero damping for RPBE and Becke–Johnson damping for HSE06. The free adsorbate is in a box, at Γ, relaxed from a conformer that the learned potential OrbMol chose. The DFT code's cutoffs are the middle of a smooth edge, and its single points have its search for lower electronic states. The slab's runs have no spin, and that with the adsorbate was tested for a magnetic state.", "slab": "The slab was cut from the bulk crystal, with 4 trilayers, of which the lowest is held. Its back is bare and relaxed. Its cell has 64 O and 32 Hf, and one adsorbate on one side, which is 0.95 per nm².", "search": "The learned potential PET-MAD with D3 and another learned potential proposed poses from 240 starts and 48 further moves. DFT took a few steps in 13 trials, and went on to relax 7. The search was for the whole molecule, and didn't look for its reactions, whose products may lie much lower. Starts were put in contact, so a barrier may lie between the gas and a structure here.", "known_errors": "Against 25 measured energies of small molecules on bare MgO, TiO₂ and ZnO, r²SCAN+rVV10 passed our check. It missed them by 0.12 eV on average (20% of their mean), always binding too strongly, and changes between like cases by 0.08 eV (23%). The other methods' errors in the energies were 9% in rev-vdW-DF2, 17% in RPBE-D3, 24% in HSE06-D3 and 19% in ωB97M-V. None of those adsorbates had Al, so this case counts as unchecked. In 76 adsorptions of molecules on silicon and, less often, its oxide and nitride, mostly weak ones, the mean differences from our values corrected to CCSD(T) were 8% (0.05 eV) for r²SCAN+rVV10, 10% for rev-vdW-DF2, 12% for ωB97M-V, 15% for RPBE-D3 and 17% for HSE06-D3. In 70 random cases, two searches that were at least as thorough as this one differed by over 0.05 eV in five (by up to 1.2 eV, or about 50%), and in a sixth only one of them found a minimum with the molecule whole. So a lower structure is missed in a few per cent or more. In 25 cases, 1.3 to 2 times the area moved the energy by 0.02 eV on average (1%), and 0.19 at most. In 27 cases on nine crystalline faces, a slab half as thick again moved it by 0.01 eV on average (1%) and 0.08 at most, but on rutile TiO₂(110) the thickness moved it by up to 0.3 eV (12%).", "notes": ["The energies count from a single molecule, but its vapour can be largely dimers or larger clusters, from which it would bind less strongly.", "The energies here count from a higher, metastable form."], "adsorption_energy_eV": {"r²SCAN+rVV10": -2.42, "rev-vdW-DF2": -1.98, "RPBE-D3": -1.86, "HSE06-D3": -2.51, "ωB97M-V": -2.43}, "agreement": "The 5 functionals agree on the sign. They span 0.65 eV, or 27% of r²SCAN+rVV10's value.", "the_same_from_half_of_Al2Me6_eV": {"r²SCAN+rVV10": -1.86, "rev-vdW-DF2": -1.54, "RPBE-D3": -1.45, "HSE06-D3": -1.98, "ωB97M-V": -1.95}, "lower_product_from_another_start": {"about": "So in r²SCAN+rVV10 the whole adsorbate is at best metastable. The barrier to this wasn't calculated and may be high, and other products may lie lower.", "binding": "It is split into C2H6Al (bonded to the surface's Hf and O) and CH3 (bonded to the surface's Hf). Within the adsorbate 1 Al–C bond opened. Within the slab 1 Hf–O bond opened and 1 Hf–O bond formed.", "energy_from_the_same_zero_eV": {"r²SCAN+rVV10": -3.77, "rev-vdW-DF2": -3.13, "RPBE-D3": -2.86, "HSE06-D3": -3.93, "ωB97M-V": -3.85}}, "log10_of_the_desorption_rate_per_s": {"about": "Only an estimate, which takes the binding energy for the barrier. Its prefactor of 1e16 per second is assumed, and could be off by two or three powers of ten. Each 0.1 eV of error in the energy is about another, and r²SCAN+rVV10 mostly binds too strongly, so the true rate is probably higher, and may lie outside the range. A reaction may come first.", "150 °C": {"r²SCAN+rVV10": -13, "range_over_the_functionals": [-14, -6]}, "300 °C": {"r²SCAN+rVV10": -5, "range_over_the_functionals": [-6, 0]}}, "in_r²SCAN+rVV10": {"geometry": {"about": "A bond here is a distance within 0.4 Å of the sum of two covalent radii, or 0.3 Å with H.", "binding": "1 of its C is bonded to 1 Hf of the surface; its Al is bonded to 1 O of the surface.", "bonds_to_the_surface": {"adsorbate C (which had bonds to 1 Al and 3 H) to surface Hf (which had bonds to 5 O)": {"ang": [2.43], "bond_index_ICOBI": [0.45]}, "adsorbate Al (which had bonds to 3 C) to surface O (which had bonds to 2 Hf)": {"ang": [1.8], "bond_index_ICOBI": [0.55]}}, "height_of_its_lowest_C_over_the_outermost_O_ang": 1.58, "its_most_changed_bonds_free_and_adsorbed_ang": {"Al–C": [[1.953, 2.139], [1.953, 1.977], [1.953, 1.954]]}, "angles_free_and_adsorbed_deg": {"at its bonded Al": [[120.0, 120.0, 120.0], [103.0, 114.3, 120.2]]}, "largest_move_in_the_slab_but_for_H_ang": {"O": 0.23}, "shortest_distance_to_its_periodic_images_ang": 5.64}, "parts_of_the_energy_eV": {"straining_the_slab": 0.64, "straining_the_adsorbate": 1.14, "between_its_periodic_images_without_the_slab": 0.0, "joining_the_two_in_those_shapes": -4.2}, "rVV10's_term_within_the_whole_eV": -0.42, "bader_charges_e": {"net_on_the_adsorbate's_atoms": 0.15, "at_its_closest_bonds_before_and_after": {"adsorbate C (which had bonds to 1 Al and 3 H)": [-0.75, -0.79], "surface Hf (which had bonds to 5 O)": [2.65, 2.65], "adsorbate Al (which had bonds to 3 C)": [2.35, 2.44], "surface O (which had bonds to 2 Hf)": [-1.3, -1.51]}}, "dipole_of_the_free_adsorbate_debye": 0.0, "shift_of_the_vacuum_level_on_adsorption_eV": -0.05, "other_relaxed_structures": [{"binding": "Its Al is bonded to 1 Hf and 1 O of the surface; 2 of its C are each bonded to 1 Hf of the surface. Within the slab 1 Hf–O bond opened.", "closest_bonds": ["adsorbate Al (which had bonds to 3 C) to surface Hf (which had bonds to 5 O), 2.76 Å", "adsorbate Al (which had bonds to 3 C) to surface O (which had bonds to 2 Hf), 1.78 Å"], "energy_from_the_same_zero_eV": -2.35}], "structure": {"about": "In Å, from the slab's nearest atom, with z along the outward normal.", "cell_ang": [[10.179, 0.0, 0.0], [0.0, 10.368, 0.0], [0.0, 0.0, 31.0]], "adsorbate": ["Al -0.27 -0.56 1.68", "C 0.89 0.34 2.97", "H 1.93 0.40 2.63", "H 0.91 -0.16 3.95", "H 0.56 1.36 3.15", "C -2.22 -0.66 2.00", "H -2.79 -0.07 1.27", "H -2.52 -0.24 2.97", "H -2.60 -1.69 1.97", "C 0.68 -2.47 1.43", "H 0.63 -3.44 0.91", "H 1.64 -2.48 1.94", "H -0.09 -2.63 2.21"], "nearest_atoms_of_the_slab": ["O 0.00 0.00 0.00", "O -0.03 -5.46 -0.01", "Hf 1.26 -1.61 -0.77", "O -2.33 -2.77 -0.32", "O 2.91 -2.74 -0.38", "O -5.14 -0.22 0.00", "Hf -3.88 -1.48 -0.87", "Hf -1.15 -4.15 -1.13", "O 0.46 -3.04 -1.97", "O -2.66 -0.19 -1.66", "O -2.37 2.45 -0.28", "Hf -1.23 1.13 -1.18", "O 2.72 2.43 -0.26", "O 2.47 -5.39 -1.67", "Hf 1.22 -6.69 -0.91"]}}, "orbital_levels_from_the_vacuum_eV": {"about": "A thin slab's edges differ from a thick crystal's, and may be those of either face. An empty level within 1.2 eV of the vacuum is left out.", "r²SCAN+rVV10": {"clean_slab_over_the_whole_zone": {"highest_filled": -7.39, "lowest_empty": -3.16}, "free_adsorbate": {"highest_filled": -6.51}, "with_the_adsorbate_on_the_mesh": {"highest_filled": -6.48, "lowest_empty": -3.1, "shares_of_those_on_the_adsorbate": [0.93, 0.0]}}, "HSE06": {"clean_slab_over_the_whole_zone": {"highest_filled": -8.09, "lowest_empty": -2.76}, "free_adsorbate": {"highest_filled": -7.15}, "with_the_adsorbate_on_the_mesh": {"highest_filled": -7.08, "lowest_empty": -2.72, "shares_of_those_on_the_adsorbate": [0.93, 0.0]}}}, "runs_below": "They are those on the slab with its adsorbate, and any that ran out of memory. The references' had like inputs, and are left out with their warnings. The first steps were stopped after six on purpose, which the DFT code can call a failure.", "run_times": ["relaxations with a learned potential, and not DFT (109 atoms): 45 s on one shared H100.", "search for poses with the learned potential PET-MAD-S 1.6.0 and D3 (109 atoms): 1,313 s on 16 vCPUs (AMD EPYC).", "r²SCAN+rVV10 first steps from several poses in the DFT code, 4 runs (109 atoms): 210 to 536 s each on 8 vCPUs (AMD EPYC, Intel Xeon).", "r²SCAN+rVV10 relaxation, 7 runs (109 atoms): 49 to 484 s each on 8 vCPUs (AMD EPYC, Intel Xeon).", "r²SCAN+rVV10 single point, 3 runs (109 atoms): 229 to 333 s each on 8 vCPUs (AMD EPYC).", "rev-vdW-DF2 and RPBE single points, 2 runs (109 atoms): 50 to 56 s each on 8 vCPUs (AMD EPYC).", "HSE06 single point, 2 runs (109 atoms): 17 to 20 s each on one H200.", "ωB97M-V single point, 2 runs (109 atoms): 25 to 31 s each on one H200.", "run in the DFT code that needed more memory: 50 s on 8 vCPUs (AMD EPYC)."]}